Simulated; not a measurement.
{"formula": "C13H9AlBCl6N", "space_group": "P-1", "property": "relaxed structure and formation energy", "method": {"name": "r²SCAN+rVV10", "program": "dft", "known_error": "On molecular and organic crystals with hydrogen in our tests, none with a Hubbard U, it put 14 formation energies 0.1 eV per atom below their measured enthalpies, and made volumes 5% too small, on average. Its competing phases and elements may have used any of our builds. Put on one zero, their energies agreed within 0.13 meV per atom in nine of ten, but about one magnetic run in fifty ended in another state."}, "notes": ["The hull is built from a list of measured and predicted phases of these elements, in the same method. Most of those were relaxed by a learned potential and then loosely by DFT, which in a few left the potential's cell as it was.", "The formation energy leaves out zero-point energy, which matters with so much hydrogen.", "The cohesive energy is relative to free atoms, and not to free molecules.", "An organic compound can lie far above the hull and still keep, since its bonds change only over high barriers.", "The groups are judged by their atoms' distances, and leave out bonds to metals.", "A label such as H1 counts that element's sites, in the structure's order.", "Our list of phases has no other structure of this formula, so none was compared."], "caution": "Some of these results are doubtful; see the notes after them.", "structure": {"cell": {"a": 8.533, "b": 9.503, "c": 11.853, "alpha": 83.7, "beta": 90.59, "gamma": 63.91}, "sites": [["N", "2i", 0.0014, 0.2197, 0.27], ["H", "2i", 0.011, 0.7161, 0.353], ["H", "2i", 0.1637, 0.2191, 0.0772], ["H", "2i", 0.1737, 0.3549, 0.519], ["H", "2i", 0.2482, 0.8724, 0.6765], ["H", "2i", 0.242, 0.8051, 0.3257], ["H", "2i", 0.358, 0.8813, 0.4893], ["H", "2i", 0.36, 0.4234, 0.3918], ["H", "2i", 0.3788, 0.3188, 0.0476], ["H", "2i", 0.4712, 0.4322, 0.2007], ["Al", "2i", 0.3849, 0.2379, 0.7653], ["B", "2i", 0.0844, 0.8071, 0.8311], ["C", "2i", 0.0032, 0.2578, 0.4685], ["C", "2i", 0.0621, 0.789, 0.6246], ["C", "2i", 0.0636, 0.7499, 0.4232], ["C", "2i", 0.1265, 0.3151, 0.4496], ["C", "2i", 0.1291, 0.2695, 0.2521], ["C", "2i", 0.1907, 0.3229, 0.343], ["C", "2i", 0.1941, 0.8379, 0.6076], ["C", "2i", 0.1907, 0.7996, 0.4084], ["C", "2i", 0.2007, 0.267, 0.146], ["C", "2i", 0.2562, 0.843, 0.5015], ["C", "2i", 0.3155, 0.3819, 0.3222], ["C", "2i", 0.3225, 0.324, 0.1294], ["C", "2i", 0.3778, 0.3849, 0.2167], ["Cl", "2i", 0.0532, -0.006, 0.8513], ["Cl", "2i", 0.1367, 0.3169, 0.8396], ["Cl", "2i", 0.2182, 0.6443, 0.926], ["Cl", "2i", 0.3799, 0.4307, 0.6485], ["Cl", "2i", 0.4055, 0.8347, 0.1082], ["Cl", "2i", 0.4274, 0.0482, 0.6675]], "relaxed_in": "r²SCAN+rVV10", "before_relaxation": {"source": "a measured one from the Crystallography Open Database", "space_group": "P-1", "cell": {"a": 8.676, "b": 9.461, "c": 12.013, "alpha": 83.27, "beta": 89.72, "gamma": 65.57}, "sites": [["N", "2i", 0.0034, 0.2212, 0.2705], ["H", "2i", 0.0271, 0.7247, 0.3658], ["H", "2i", 0.1631, 0.2386, 0.0881], ["H", "2i", 0.1664, 0.3442, 0.5076], ["H", "2i", 0.2352, 0.8696, 0.67], ["H", "2i", 0.2403, 0.8066, 0.3442], ["H", "2i", 0.3441, 0.8784, 0.4972], ["H", "2i", 0.3572, 0.4171, 0.3802], ["H", "2i", 0.3648, 0.3354, 0.06], ["H", "2i", 0.4571, 0.4305, 0.206], ["Al", "2i", 0.3804, 0.2459, 0.7626], ["B", "2i", 0.0745, 0.8125, 0.8289], ["C", "2i", 0.0008, 0.2578, 0.4662], ["C", "2i", 0.0623, 0.7883, 0.6262], ["C", "2i", 0.0686, 0.7522, 0.4272], ["C", "2i", 0.1256, 0.313, 0.4479], ["C", "2i", 0.1301, 0.2728, 0.2523], ["C", "2i", 0.1911, 0.3227, 0.3434], ["C", "2i", 0.1931, 0.8397, 0.6103], ["C", "2i", 0.1949, 0.8015, 0.4141], ["C", "2i", 0.1991, 0.2756, 0.1467], ["C", "2i", 0.2573, 0.8452, 0.507], ["C", "2i", 0.3169, 0.3825, 0.3223], ["C", "2i", 0.3197, 0.333, 0.1303], ["C", "2i", 0.3774, 0.3891, 0.2192], ["Cl", "2i", 0.0243, 0.0023, 0.8508], ["Cl", "2i", 0.1379, 0.3172, 0.8347], ["Cl", "2i", 0.2144, 0.6572, 0.9187], ["Cl", "2i", 0.3749, 0.4332, 0.6409], ["Cl", "2i", 0.4236, 0.8049, 0.1139], ["Cl", "2i", 0.4319, 0.0479, 0.6754]]}}, "values": {"formation_energy_eV_per_atom": -0.402, "energy_above_hull_meV_per_atom": 144, "cohesive_energy_eV_per_atom": 5.05, "band_gap_eV": 1.93, "gap_is_direct": false, "least_direct_gap_eV": 1.97, "density_g_per_cm3": 1.67, "volume_Å3_per_atom": 13.81, "magnetic_order": "none", "covalent_groups_of_non_metals_per_formula_unit": {"C13H9BCl2N": 1}, "dimensions_of_bonding": 0, "is_polar": false, "nearest_neighbours_Å": {"H–C": 1.08, "C–C": 1.37, "N–C": 1.38, "N–B": 1.5, "B–Cl": 1.72, "Al–Cl": 2.13}, "neighbours": {"N": "2 C at 1.38 Å and 1 B at 1.50 Å", "H1, H2, H3, H4, H5, H6, H7, H8 and H9": "1 C at 1.08 to 1.09 Å", "Al": "4 Cl (1 at 2.13, 2 at 2.15 and 1 at 2.16 Å) [AlCl₄ tetrahedron]", "B": "1 N at 1.50 Å and 2 Cl at 1.72 and 1.73 Å", "C1 and C6": "3 C at 1.39 to 1.43 Å", "C2 and C5": "1 N at 1.38 Å and 2 C at 1.40 to 1.43 Å", "C3, C4, C7, C8, C9, C10, C11, C12 and C13": "1 H at 1.08 to 1.09 Å and 2 C at 1.37 to 1.42 Å (C–C–C 119 to 122°)", "Cl1 and Cl3": "1 B at 1.72 to 1.73 Å", "Cl2, Cl4, Cl5 and Cl6": "1 Al at 2.13 to 2.16 Å"}, "lowest_mixture_of_other_formulas": [{"formula": "C", "share_of_atoms": 0.371}, {"formula": "BNH3Cl3", "space_group": "Pbca", "share_of_atoms": 0.258, "formation_energy_eV_per_atom": -0.949, "structure_is_by_analogy": true}, {"formula": "CH4", "space_group": "I-43m", "share_of_atoms": 0.242, "formation_energy_eV_per_atom": -0.258, "structure_is_from": "the Materials Project"}, {"formula": "AlCl3", "space_group": "C2/m", "share_of_atoms": 0.129, "formation_energy_eV_per_atom": -1.856, "structure_is_from": "the Materials Project"}], "energy_above_that_mixture_meV_per_atom": 144}, "measured": ["Measured at 100 K: a = 8.676 Å, b = 9.461 Å, c = 12.013 Å, α = 83.27°, β = 89.72° and γ = 65.57° (Clark and Ingleson, Organometallics, 2013; COD 4081767). The relaxed volume is 3.9% smaller. In the measured cell, the relaxed fractional coordinates put every atom within 0.26 Å of its measured place."], "notes_on_the_results": {"notes": ["DFT reaches this structure both by itself and after a learned potential has taken the relaxation's first steps. No distortion of lower symmetry was looked for, except any that an order of spins or orbitals brings, so the crystal may be unstable against one.", "The strongest bonds, judged by their lengths, form separate C₁₃H₉BNCl₂ and AlCl₄ groups, and the shortest contact between those is H–Cl at 2.69 Å. Between atoms other than H it is C–Cl at 3.27 Å.", "The formation energy is relative to N₂ molecules, H₂ molecules, fcc Al, α-rhombohedral B, graphite and Cl₂ molecules.", "No moments survive from a start with parallel spins.", "The band gap is indirect, from the zone-boundary point k = (0.5, 0.5, 0.5) to the zone-boundary point k = (0, 0.5, 0). The least direct gap lies at the zone-boundary point k = (0.5, 0.5, 0). Here k is in the reciprocal axes of the conventional cell.", "In our tests on crystals of molecules, so narrow a gap in r²SCAN+rVV10 was typically 25 to 40% narrower than HSE06's, which may itself be too narrow."]}, "run_times": {"relaxation_and_ground_state": ["The learned potential PET-MAD, first guess at the structure, which DFT may not use (62 atoms): 53 s on 4 vCPUs (AMD EPYC).", "r²SCAN+rVV10 single point, 2 runs (62 atoms, spin-polarised): 13 s (12 k-points) and 15 s (18 k-points) on 16 vCPUs (AMD EPYC).", "r²SCAN+rVV10 relaxation, 4 runs (62 atoms): from 25 s (60 k-points, 2 steps) to 35 s (12 k-points, 12 steps) on 16 vCPUs, summing to 1.9 min.", "r²SCAN+rVV10 single point with band energies, 3 runs (62 atoms, 18 k-points): from 36 s (bands at 96 k-points) to 50 s (bands at 45 k-points) on 16 vCPUs, summing to 2.1 min.", "Together these used 75 vCPU-minutes."]}}